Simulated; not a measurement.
{"formula": "CsTl2BrF2", "space_group": "P2_1/m", "property": "electric field gradients and quadrupole couplings", "method": {"name": "r²SCAN+rVV10", "program": "dft", "known_error": "In our tests on 74 crystals, 83 quadrupole couplings of various elements lay typically 10% from the measured ones, and within 25% four times in five, though small ones can be far off."}, "notes": ["The gradients are for atoms at rest. Vzz is the tensor's principal value of largest size. A coupling is the size of eQVzz/h, for the isotope's tabulated quadrupole moment Q (Stone, IAEA, INDC(NDS)-0833, 2021). A site's number counts its element's sites in the structure's order.", "Spin–orbit coupling is left out, which can move the gradients at and beside Tl. In our tests it moved some heavy elements' by next to nothing, and Bi's in Bi₂Se₃ by over half.", "We haven't compared a gradient at Tl1 and Tl2 with measurement, so the known error doesn't cover it.", "The remaining notes are on the crystal's structure and ground state.", "Without spin–orbit coupling, the gap in r²SCAN+rVV10 of a halide of Tl or Pb is typically about 10% too narrow.", "With spin–orbit coupling a gap in r²SCAN+rVV10 is usually too narrow, so it needn't be nearer the real one than the gap without."], "values": {"sites": {"Cs": {"Vzz_1e21_V_per_m2": -5.81, "asymmetry": 0.72, "isotope": "133Cs", "quadrupole_coupling_size_MHz": 0.482, "highest_NQR_line_MHz": 0.098}, "Tl1": {"Vzz_1e21_V_per_m2": -11.8, "asymmetry": 0.57}, "Tl2": {"Vzz_1e21_V_per_m2": -20.1, "asymmetry": 0.7}, "Br": {"Vzz_1e21_V_per_m2": -4.31, "asymmetry": 0.75, "Vzz_axis": "along b", "isotope": "79Br", "quadrupole_coupling_size_MHz": 32.2, "highest_NQR_line_MHz": 17.5}, "F": {"Vzz_1e21_V_per_m2": 3.86, "asymmetry": 0.79}}}, "structure": {"cell": {"a": 7.344, "b": 6.288, "c": 7.794, "beta": 105.05}, "sites": [["Cs", "2e", 0.1882, 0.25, 0.4553], ["Tl", "2e", 0.088, 0.25, 0.9578], ["Tl", "2e", 0.5994, 0.25, 0.1448], ["Br", "2e", 0.6657, 0.25, 0.7492], ["F", "4f", 0.1451, 0.5085, 0.7517]], "relaxed_in": "r²SCAN+rVV10", "starting_structure": "a calculated one from the Alexandria database"}, "ground_state": {"method": "r²SCAN+rVV10", "program": "dft", "energy_above_hull_meV_per_atom": 35, "magnetic_order": "none"}, "notes_on_the_results": {"notes": ["By Löwdin's projections, Br's p orbital along the axis of Vzz holds 1.83 electrons, and the two across it 1.78 each on average. These counts move charge from anions to cations, so they compare only between sites with like neighbours, and to about 0.03 electron. In our tests an imbalance of under 0.2 electron followed the gradient poorly."]}, "run_times": {"this_property": ["r²SCAN+rVV10 single point with electric field gradients (12 atoms, 120 k-points): 8 s on 16 vCPUs (AMD EPYC).", "r²SCAN+rVV10 single point (12 atoms, 120 k-points): 8 s on 16 vCPUs (AMD EPYC).", "Together these used 4.3 vCPU-minutes."]}}